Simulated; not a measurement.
{"formula": "Na2TiS3", "space_group": "C2/m", "property": "electric field gradients and quadrupole couplings", "method": {"name": "r²SCAN", "program": "dft", "known_error": "In our tests on 74 crystals, 83 quadrupole couplings of various elements lay typically 10% from the measured ones, and within 25% four times in five, though small ones can be far off."}, "notes": ["The gradients are for atoms at rest. Vzz is the tensor's principal value of largest size. A coupling is the size of eQVzz/h, for the isotope's tabulated quadrupole moment Q (Stone, IAEA, INDC(NDS)-0833, 2021). A site's number counts its element's sites in the structure's order.", "The remaining notes are on the crystal's structure and ground state.", "The gap in r²SCAN is typically 20 to 30% too narrow, by our tests."], "caution": "Some of these results are doubtful; see the notes after them.", "values": {"sites": {"Na1": {"Vzz_1e21_V_per_m2": -1.3, "asymmetry": 0.1, "Vzz_axis": "towards a neighbouring S", "isotope": "23Na", "quadrupole_coupling_size_MHz": 3.26, "highest_NQR_line_MHz": 1.63}, "Na2": {"Vzz_1e21_V_per_m2": 0.27, "asymmetry": 0.31, "Vzz_axis": "at 68° to its shortest bond (to S)", "isotope": "23Na", "quadrupole_coupling_size_MHz": 0.682, "highest_NQR_line_MHz": 0.346}, "Na3": {"Vzz_1e21_V_per_m2": 0.7, "asymmetry": 0.86, "Vzz_axis": "at 89° to its shortest bond (to S)", "isotope": "23Na", "quadrupole_coupling_size_MHz": 1.77, "highest_NQR_line_MHz": 0.989}, "Ti": {"Vzz_1e21_V_per_m2": -0.42, "asymmetry": 0.22, "isotope": "49Ti", "quadrupole_coupling_size_MHz": 2.52, "highest_NQR_line_MHz": 0.537}, "S1": {"Vzz_1e21_V_per_m2": -2.76, "asymmetry": 0.13, "isotope": "33S", "quadrupole_coupling_size_MHz": 4.63, "highest_NQR_line_MHz": 2.32}, "S2": {"Vzz_1e21_V_per_m2": -2.37, "asymmetry": 0.18, "isotope": "33S", "quadrupole_coupling_size_MHz": 3.98, "highest_NQR_line_MHz": 2.0}}}, "structure": {"cell": {"a": 6.432, "b": 11.173, "c": 6.864, "beta": 108.69}, "sites": [["Na", "2a", 0, 0, 0], ["Na", "2d", 0, 0.5, 0.5], ["Na", "4g", 0, 0.3452, 0], ["Ti", "4h", 0, 0.1695, 0.5], ["S", "4i", 0.2012, 0, 0.7113], ["S", "8j", 0.2421, 0.1858, 0.2865]], "relaxed_in": "r²SCAN", "starting_structure": "a calculated one from the Alexandria database"}, "ground_state": {"method": "r²SCAN", "program": "dft", "energy_above_hull_meV_per_atom": 0, "magnetic_order": "none"}, "notes_on_the_results": {"notes": ["Where the asymmetry is near 1, Vzz's sign and axis say little.", "The remaining notes are on the crystal's structure and ground state.", "Learned potentials relaxed some other structures of this formula and put them higher, and DFT didn't calculate them, so one may still be lower."]}, "run_times": {"this_property": ["r²SCAN single point with electric field gradients (12 atoms, 180 k-points): 20 s on 4 vCPUs (Intel Xeon)."]}}